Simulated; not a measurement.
{"formula": "VSF3", "space_group": "P2_1/c", "property": "refractive index and optical absorption", "method": {"name": "r²SCAN+U by independent particles, moved to HSE06's gap, without excitons, local fields, phonons or spin–orbit coupling", "program": "dft", "known_error": "We have no test on magnets, and in our tests on 54 other crystals with direct gaps over 1.2 eV, it missed the refractive index measured below the gap by 3% on average."}, "notes": ["HSE06 can hold up moments and open a false gap in a compound that is really a metal, as many with one d electron or a mixed valence are.", "The onsets share the error of HSE06's gap. In our tests on 44 magnetic insulators of 3d metals, HSE06 missed the measured gap, mostly an edge of absorption, by 0.7 eV on average, and was usually too wide.", "Coordinates of k are in the reciprocal axes of the conventional cell.", "The remaining notes are on the crystal's structure and ground state.", "In our tests on five chlorides and bromides, the gap in r²SCAN with a U was up to 1.5 eV too narrow. We have tested no fluoride, whose gap may be several eV too narrow.", "r²SCAN+U can choose the wrong magnetic order, or give one to a crystal that really has none."], "caution": "Some of these results are doubtful; see the notes after them.", "values": {"refractive_index_at_long_wavelengths": 2.0, "electronic_permittivity": 4.02, "refractive_index_at_589_nm": 2.92, "refractive_index_at_589_nm_by_polarisation": {"at 7° from c": 2.18, "along b": 3.2, "nearly perpendicular to the bc plane": 3.26}, "birefringence_at_long_wavelengths": 0.209, "birefringence_at_589_nm": 1.079, "abbe_number": null, "onset_of_direct_absorption_at_1_per_μm_eV": 2.09, "onset_above_band_gap_eV": 0.0, "onset_of_direct_absorption_at_10_per_μm_eV": 2.13, "direct_absorption_at_589_nm_per_μm": 4.3, "efficiency_of_an_ideal_solar_cell_0.5_μm_thick_by_direct_absorption_percent": 17.6}, "structure": {"cell": {"a": 6.024, "b": 5.173, "c": 9.86, "beta": 105.87}, "sites": [["V", "4e", 0.1365, 0.1208, 0.393], ["S", "4e", 0.4147, 0.077, 0.0576], ["F", "4e", 0.0645, 0.1033, 0.7629], ["F", "4e", 0.1306, 0.6713, 0.0269], ["F", "4e", 0.3846, -0.0065, 0.3477]], "relaxed_in": "r²SCAN+U (U = 1 eV on V)", "starting_structure": "a calculated one from the Open Quantum Materials Database"}, "ground_state": {"method": "r²SCAN+U", "program": "dft", "energy_above_hull_meV_per_atom": 275, "magnetic_order": "antiferromagnetic"}, "notes_on_the_results": {"notes": ["Every transition is moved up by 1.06 eV, which makes the least direct gap 2.09 eV, as in HSE06. That is also its band gap.", "The transition across r²SCAN+U's least direct gap, at a point near k = (0, 0.43, 0), is weak: its Kane energy 2|p|²/m is 0.04 eV, as a mean over polarisations. That is summed over the 2 transitions within about 0.03 eV of the lowest. The first transition at that point whose mean Kane energy is 1 eV or more lies 2.41 eV higher. But absorption is strong just above that gap, so the transition across the least direct gap doesn't describe the edge.", "The polarisations' onsets lie close together: their spread, from where one reaches 1 per μm to where all do, is 0.05 eV.", "Up to 9 eV, the mean ε₂, smoothed, has 5 peaks, of which the lowest in energy and the most prominent are 4.0 at 2.3 eV, 4.5 at 4.4 eV, 2.9 at 5.4 eV and 1.9 at 7.8 eV.", "Light of 589 nm lies above the direct gap, so the index there is the real part of a complex one, which we haven't tested and which can change fast with the wavelength. The mean index doesn't rise from 656 nm to 486, where it is 2.32 and 1.52, so it has no Abbe number.", "Sunlight (AM1.5G) offers 12.7 mA/cm² above the band gap of 2.09 eV, of which a film 500 nm thick on a mirror, with no reflection at its front, absorbs 10.7. With only the radiative loss of a perfect absorber with that gap, a film's efficiency would be 17.6%. That is as uncertain as the absorption near the edge.", "The shift exceeds the gap that it corrects, so the strength of the absorption near the edge is uncertain. Where that absorption is strong, the index is uncertain too, even at long wavelengths. In a magnet one shift for all transitions is crude, and those within an ion's own shell, which colour many such crystals, are missing.", "The remaining notes are on the crystal's structure and ground state.", "The crystal's relaxation moved far from the starting structure."]}, "run_times": {"this_property": ["HSE06 single point with band energies (20 atoms, 24 k-points, bands at 6 k-points, spin-polarised): 2.0 min on 16 vCPUs (AMD EPYC).", "r²SCAN+U single point with independent-particle optics, 2 runs (20 atoms, 120 k-points, spin-polarised): 87 s (1 k-point for the optics, 47 empty bands) and 13 min (83 empty bands) on 16 vCPUs (AMD EPYC).", "Together these used 4.4 vCPU-hours."]}}